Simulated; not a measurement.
{"formula": "ZnSnAsP", "space_group": "R3m", "property": "relaxed structure and formation energy", "method": {"name": "r²SCAN", "program": "dft", "known_error": "On compounds other than oxides and halides in our tests, it missed measured formation enthalpies by 0.06 eV per atom and volumes by 1.6% on average. Its competing phases and elements may have used one too. Put on one zero, their energies agreed within 0.13 meV per atom in nine of ten, but about one magnetic run in fifty ended in another state."}, "notes": ["A learned potential took the relaxation's first steps, and DFT finished it. No distortion of lower symmetry was looked for, except any that an order of spins or orbitals brings, so the crystal may be unstable against one.", "The values with spin–orbit coupling rest on a further run, with no atom moved. All the others leave it out.", "The hull is built from a list of measured and predicted phases of these elements, in the same method. Most of those were relaxed by a learned potential and then loosely by DFT, which in a few left the potential's cell as it was.", "Our list of phases has no other structure of this formula, so none was compared."], "caution": "Some of these results are doubtful; see the notes after them.", "structure": {"cell": {"a": 4.062, "c": 20.121}, "sites": [["Zn", "3a", 0, 0, 0], ["Sn", "3a", 0, 0, 0.4767], ["As", "3a", 0, 0, 0.8699], ["P", "3a", 0, 0, 0.3538]], "relaxed_in": "r²SCAN", "before_relaxation": {"source": "a calculated one from the Alexandria database", "space_group": "R3m", "cell": {"a": 4.104, "c": 20.331}, "sites": [["Zn", "3a", 0, 0, 0], ["Sn", "3a", 0, 0, 0.4757], ["As", "3a", 0, 0, 0.8693], ["P", "3a", 0, 0, 0.3528]]}}, "values": {"formation_energy_eV_per_atom": -0.229, "energy_above_hull_meV_per_atom": 39, "cohesive_energy_eV_per_atom": 2.98, "band_gap_eV": 0.24, "gap_is_direct": true, "least_direct_gap_eV": 0.24, "density_g_per_cm3": 5.02, "volume_Å3_per_atom": 23.96, "magnetic_order": "none", "formation_energy_with_spin_orbit_eV_per_atom": -0.227, "band_gap_with_spin_orbit_eV": 0.21, "least_direct_gap_with_spin_orbit_eV": 0.21, "dimensions_of_bonding": 3, "is_polar": true, "nearest_neighbours_Å": {"Zn–P": 2.38, "Sn–P": 2.47, "Zn–As": 2.62}, "neighbours": {"Zn": "3 P at 2.38 Å and 1 As at 2.62 Å [ZnP₃As, with angles of 100 and 117°]", "Sn": "1 P at 2.47 Å and 3 As at 2.64 Å [SnPAs₃ tetrahedron, angles 101 to 117°]", "As": "1 Zn at 2.62 Å and 3 Sn at 2.64 Å", "P": "3 Zn at 2.38 Å and 1 Sn at 2.47 Å"}, "shortest_distances_of_other_pairs_Å": {"Zn–Sn": 3.72}, "lowest_mixture_of_other_formulas": [{"formula": "ZnSnAs2", "space_group": "I-42d", "share_of_atoms": 0.5, "formation_energy_eV_per_atom": -0.261, "structure_is_from": "the Materials Project"}, {"formula": "ZnSnP2", "space_group": "I-42d", "share_of_atoms": 0.5, "formation_energy_eV_per_atom": -0.275, "structure_is_from": "the Materials Project"}], "energy_above_that_mixture_meV_per_atom": 39}, "notes_on_the_results": {"notes": ["With a gap as narrow as this crystal's, r²SCAN can put the wrong valley lowest, as it does in Ge.", "Through its 1 As and 3 P, Zn shares corners with 6 Zn (Zn–P–Zn 117°) and 6 Sn. Through its 3 As and 1 P, Sn shares corners with 6 Zn and 6 Sn (Sn–As–Sn 101°).", "The formation energy is relative to hcp Zn, grey Sn, black As (not its usual form) and black P (measured enthalpies usually start from red P or else from white P, which lies higher).", "No moments survive from a start with parallel spins.", "The band gap is direct, at Γ.", "Spin–orbit coupling changes the gap by at most a third, and on average narrows the direct gaps by under a third of the least one, so the bands are taken not to be inverted by it.", "In r²SCAN, a gap as narrow as this crystal's is often half the real one, or less."]}, "run_times": {"relaxation_and_ground_state": ["The learned potential PET-MAD, first guess at the structure, which DFT may not use (4 atoms): 9 s on 4 vCPUs (Intel Xeon).", "r²SCAN single point, 6 runs (4 atoms): from 5 s (108 k-points, spin-polarised, light settings) to 7 s (512 k-points) on 4 vCPUs (AMD EPYC), summing to 35 s.", "r²SCAN relaxation (4 atoms, 196 k-points, 6 steps): 10 s on 4 vCPUs (AMD EPYC).", "r²SCAN single point with band energies, 4 runs (4 atoms, 256 k-points): from 7 s (bands at 19 k-points) to 13 s (bands at 150 k-points) on 4 vCPUs (AMD EPYC), summing to 34 s.", "r²SCAN+SOC single point with band energies (4 atoms, 108 k-points, bands at 9 k-points): 11 s on 4 vCPUs (AMD EPYC).", "r²SCAN+SOC single point with band energies (4 atoms, 108 k-points, with a search for the band edges over many further k-points): 6 s on 16 vCPUs (AMD EPYC).", "Together these used 8.2 vCPU-minutes."]}}